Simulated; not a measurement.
{"material": "amorphous Ga₀.₉Ca₀.₁O₁.₄₅ on GaN", "family": "amorphous insulators on GaN and silicon carbide", "design": {"channel": "GaN", "host": "Ga", "guest": "Ca", "share": 0.1, "nitrogen": 0}, "what": "one periodic stack of amorphous Ga₀.₉Ca₀.₁O₁.₄₅ and GaN(0001), with two interfaces", "formula": "Ca5Ga166H18N120O83", "method": "Quenched from the melt with the learned potential PET-MAD, and partly relaxed in r²SCAN with the channel's inner planes held. The barriers use this stack's line-up, HSE06 edges for the channel, and dielectric-dependent PBE0 edges for the vibrating glass. The channel is two mirrored halves, whose backs are capped with hydrogen and face each other across a gap.", "check_against_measurements": {"summary": "Barriers for holes were compared with 18 photoemission values from three groups, mostly of simple oxides on GaN. A change of insulator within one group's values was 0.63 eV off, against 1.03 eV for predicting no change, but among the metal oxides alone it was hardly better than predicting no change. Barriers for electrons failed the same check (1.6 eV off, no better than no change), and oxynitrides, the interface's own dipole and the other properties are unchecked.", "properties": {"barrier for holes": {"bar": "missed, with an error in a change of 0.63 eV, where 0.5 was allowed and predicting no change gives 1.03", "least_change_taken_as_resolved": "0.65 eV"}}, "failed": {"barrier for electrons": "an error in a change of 1.63 eV, against a bar of 0.50 and 1.60 for predicting no change"}}, "known_limit": "Against 12 measured cases on GaN and SiC, ten of this method's conduction edges were within about 0.8 eV, as often high as low. MgO's was about 3 eV too low, and that of an oxide of Al and Ti 1.5 eV too high. So a change in the barrier for electrons between insulators was no better than predicting none.", "caveats": ["By our own rule, a cell is partly crystallised if its cations' strongest Bragg peak is over half a perfect crystal's. Glassy ones have 0.15 to 0.4 of it, and some lie between.", "The hybrid's gaps of these glasses can miss those of real films by about 2 eV either way. Silica's is 9.9 eV against a measured 8.9 (Afanas'ev and Stesmans, 2000), and MgO's barriers on GaN are 2.3 eV for holes and 0.1 for electrons, against a measured 1.2 and 2.8 (Supardan and colleagues, 2019)."], "against_photoemission": "This very pair wasn't compared. In the check's Ga₂O₃ on GaN, the insulator's conduction edge over the channel's valence edge is 0.38 eV below one group's measured value, and the barrier for holes is within 0.1 eV of one group's measured value. This design may miss by another amount.", "quench_ps": 14.1, "partly_crystallised": false, "strongest_bragg_peak_of_the_cations": 0.301, "barriers_ev": {"electrons": 0.333, "holes": 1.375}, "r2scan_gap_at_one_k_point_ev": 1.986, "largest_force_left_ev_angstrom": 0.077, "structure_from_learned_potential": {"lattice_angstrom": [[9.567, 5.524, 0.0], [-9.567, 5.524, 0.0], [0.0, 0.0, 45.971]], "sites_fractional": [["Ga", 0.0041, 0.4957, 0.6077], ["Ga", 0.1688, 0.8314, 0.6081], ["Ga", 0.0036, 0.9976, 0.6111], ["Ga", 0.1711, 0.3331, 0.6092], ["Ga", 0.3344, 0.6658, 0.6088], ["Ga", 0.3382, 0.1638, 0.6114], ["Ga", 0.5016, 0.4989, 0.6085], ["Ga", 0.6715, 0.8306, 0.6098], ["Ga", 0.5037, 0.0014, 0.6114], ["Ga", 0.6758, 0.3374, 0.6104], ["Ga", 0.8352, 0.6665, 0.6085], ["Ga", 0.8367, 0.1605, 0.6105], ["N", 0.1682, 0.6645, 0.595], ["N", 0.3376, 0.9995, 0.5959], ["N", 0.1719, 0.1652, 0.5973], ["N", 0.3353, 0.4994, 0.5951], ["N", 0.5045, 0.8345, 0.5973], ["N", 0.5041, 0.331, 0.5972], ["N", 0.6675, 0.6647, 0.595], ["N", 0.8372, 0.9968, 0.5962], ["N", 0.6727, 0.1678, 0.5972], ["N", 0.8387, 0.5003, 0.5956], ["N", 0.0016, 0.8327, 0.5956], ["N", 0.001, 0.327, 0.5957], ["Ga", 0.1669, 0.6665, 0.553], ["Ga", 0.3344, 0.0004, 0.5538], ["Ga", 0.1674, 0.166, 0.5544], ["Ga", 0.3334, 0.5, 0.5532], ["Ga", 0.5009, 0.8341, 0.5543], ["Ga", 0.5002, 0.3325, 0.5542], ["Ga", 0.6666, 0.6667, 0.5532], ["Ga", 0.8341, 0.9997, 0.5539], ["Ga", 0.6676, 0.1667, 0.5544], ["Ga", 0.8335, 0.4998, 0.5534], ["Ga", 0.0, 0.8336, 0.5535], ["Ga", 0.9999, 0.3319, 0.5535], ["N", 0.0, 0.5, 0.5399], ["N", 0.1667, 0.8333, 0.5399], ["N", 0.0, 0.0, 0.5399], ["N", 0.1667, 0.3333, 0.5399], ["N", 0.3333, 0.6667, 0.5399], ["N", 0.3333, 0.1667, 0.5399], ["N", 0.5, 0.5, 0.5399], ["N", 0.6667, 0.8333, 0.5399], ["N", 0.5, 0.0, 0.5399], ["N", 0.6667, 0.3333, 0.5399], ["N", 0.8333, 0.6667, 0.5399], ["N", 0.8333, 0.1667, 0.5399], ["Ga", 0.0, 0.5, 0.4973], ["Ga", 0.1667, 0.8333, 0.4973], ["Ga", 0.0, 0.0, 0.4973], ["Ga", 0.1667, 0.3333, 0.4973], ["Ga", 0.3333, 0.6667, 0.4973], ["Ga", 0.3333, 0.1667, 0.4973], ["Ga", 0.5, 0.5, 0.4973], ["Ga", 0.6667, 0.8333, 0.4973], ["Ga", 0.5, 0.0, 0.4973], ["Ga", 0.6667, 0.3333, 0.4973], ["Ga", 0.8333, 0.6667, 0.4973], ["Ga", 0.8333, 0.1667, 0.4973], ["N", 0.1667, 0.6667, 0.4834], ["N", 0.3333, 1.0, 0.4834], ["N", 0.1667, 0.1667, 0.4834], ["N", 0.3333, 0.5, 0.4834], ["N", 0.5, 0.8333, 0.4834], ["N", 0.5, 0.3333, 0.4834], ["N", 0.6667, 0.6667, 0.4834], ["N", 0.8333, 1.0, 0.4834], ["N", 0.6667, 0.1667, 0.4834], ["N", 0.8333, 0.5, 0.4834], ["N", 0.0, 0.8333, 0.4834], ["N", 1.0, 0.3333, 0.4834], ["Ga", 0.1667, 0.6667, 0.4408], ["Ga", 0.3333, 1.0, 0.4408], ["Ga", 0.1667, 0.1667, 0.4408], ["Ga", 0.3333, 0.5, 0.4408], ["Ga", 0.5, 0.8333, 0.4408], ["Ga", 0.5, 0.3333, 0.4408], ["Ga", 0.6667, 0.6667, 0.4408], ["Ga", 0.8333, 1.0, 0.4408], ["Ga", 0.6667, 0.1667, 0.4408], ["Ga", 0.8333, 0.5, 0.4408], ["Ga", 0.0, 0.8333, 0.4408], ["Ga", 1.0, 0.3333, 0.4408], ["N", 0.0, 0.5, 0.4269], ["N", 0.1667, 0.8333, 0.4269], ["N", 0.0, 0.0, 0.4269], ["N", 0.1667, 0.3333, 0.4269], ["N", 0.3333, 0.6667, 0.4269], ["N", 0.3333, 0.1667, 0.4269], ["N", 0.5, 0.5, 0.4269], ["N", 0.6667, 0.8333, 0.4269], ["N", 0.5, 0.0, 0.4269], ["N", 0.6667, 0.3333, 0.4269], ["N", 0.8333, 0.6667, 0.4269], ["N", 0.8333, 0.1667, 0.4269], ["Ga", 0.0, 0.5, 0.3843], ["Ga", 0.1667, 0.8333, 0.3843], ["Ga", 0.0, 0.0, 0.3843], ["Ga", 0.1667, 0.3333, 0.3843], ["Ga", 0.3333, 0.6667, 0.3843], ["Ga", 0.3333, 0.1667, 0.3843], ["Ga", 0.5, 0.5, 0.3843], ["Ga", 0.6667, 0.8333, 0.3843], ["Ga", 0.5, 0.0, 0.3843], ["Ga", 0.6667, 0.3333, 0.3843], ["Ga", 0.8333, 0.6667, 0.3843], ["Ga", 0.8333, 0.1667, 0.3843], ["N", 0.1667, 0.6667, 0.3704], ["N", 0.3333, 1.0, 0.3704], ["N", 0.1667, 0.1667, 0.3704], ["N", 0.3333, 0.5, 0.3704], ["N", 0.5, 0.8333, 0.3704], ["N", 0.5, 0.3333, 0.3704], ["N", 0.6667, 0.6667, 0.3704], ["N", 0.8333, 1.0, 0.3704], ["N", 0.6667, 0.1667, 0.3704], ["N", 0.8333, 0.5, 0.3704], ["N", 0.0, 0.8333, 0.3704], ["N", 1.0, 0.3333, 0.3704], ["H", 0.3333, 1.0, 0.3482], ["H", 0.1667, 0.1667, 0.3482], ["H", 0.3333, 0.5, 0.3482], ["H", 0.5, 0.8333, 0.3482], ["H", 0.6667, 0.6667, 0.3482], ["H", 0.6667, 0.1667, 0.3482], ["H", 0.8333, 0.5, 0.3482], ["H", 0.0, 0.8333, 0.3482], ["H", 1.0, 0.3333, 0.3482], ["Ga", 0.9967, 0.503, 0.9989], ["Ga", 0.1643, 0.831, 0.9999], ["Ga", 0.9954, 0.9954, 0.0019], ["Ga", 0.1641, 0.3289, 0.9986], ["Ga", 0.3355, 0.6674, 0.9988], ["Ga", 0.3336, 0.1668, 0.0007], ["Ga", 0.4981, 0.4974, 0.0017], ["Ga", 0.6629, 0.8313, 0.9992], ["Ga", 0.5038, 0.0017, 0.9996], ["Ga", 0.6646, 0.334, 0.0001], ["Ga", 0.8321, 0.6675, 0.0028], ["Ga", 0.8362, 0.1664, 0.9974], ["N", 0.1677, 0.6667, 0.0132], ["N", 0.333, 0.9985, 0.0132], ["N", 0.1635, 0.1642, 0.0141], ["N", 0.3295, 0.496, 0.0134], ["N", 0.4995, 0.8331, 0.014], ["N", 0.4973, 0.331, 0.0151], ["N", 0.6633, 0.6655, 0.0147], ["N", 0.8293, 0.9983, 0.0136], ["N", 0.6722, 0.1703, 0.0135], ["N", 0.8319, 0.5004, 0.0149], ["N", 0.9999, 0.8325, 0.0153], ["N", 0.0014, 0.3361, 0.0125], ["Ga", 0.1669, 0.6664, 0.0558], ["Ga", 0.3336, 0.9997, 0.056], ["Ga", 0.1666, 0.167, 0.0564], ["Ga", 0.3322, 0.4993, 0.056], ["Ga", 0.5, 0.8332, 0.0561], ["Ga", 0.5001, 0.333, 0.0569], ["Ga", 0.6661, 0.6669, 0.0568], ["Ga", 0.8321, 0.0001, 0.0561], ["Ga", 0.6682, 0.1674, 0.0557], ["Ga", 0.8334, 0.4996, 0.0567], ["Ga", 0.0006, 0.8334, 0.0571], ["Ga", 0.0002, 0.3337, 0.0554], ["N", 0.0, 0.5, 0.0704], ["N", 0.1667, 0.8333, 0.0704], ["N", 0.0, 0.0, 0.0704], ["N", 0.1667, 0.3333, 0.0704], ["N", 0.3333, 0.6667, 0.0704], ["N", 0.3333, 0.1667, 0.0704], ["N", 0.5, 0.5, 0.0704], ["N", 0.6667, 0.8333, 0.0704], ["N", 0.5, 0.0, 0.0704], ["N", 0.6667, 0.3333, 0.0704], ["N", 0.8333, 0.6667, 0.0704], ["N", 0.8333, 0.1667, 0.0704], ["Ga", 0.0, 0.5, 0.113], ["Ga", 0.1667, 0.8333, 0.113], ["Ga", 0.0, 0.0, 0.113], ["Ga", 0.1667, 0.3333, 0.113], ["Ga", 0.3333, 0.6667, 0.113], ["Ga", 0.3333, 0.1667, 0.113], ["Ga", 0.5, 0.5, 0.113], ["Ga", 0.6667, 0.8333, 0.113], ["Ga", 0.5, 0.0, 0.113], ["Ga", 0.6667, 0.3333, 0.113], ["Ga", 0.8333, 0.6667, 0.113], ["Ga", 0.8333, 0.1667, 0.113], ["N", 0.1667, 0.6667, 0.1269], ["N", 0.3333, 1.0, 0.1269], ["N", 0.1667, 0.1667, 0.1269], ["N", 0.3333, 0.5, 0.1269], ["N", 0.5, 0.8333, 0.1269], ["N", 0.5, 0.3333, 0.1269], ["N", 0.6667, 0.6667, 0.1269], ["N", 0.8333, 1.0, 0.1269], ["N", 0.6667, 0.1667, 0.1269], ["N", 0.8333, 0.5, 0.1269], ["N", 0.0, 0.8333, 0.1269], ["N", 1.0, 0.3333, 0.1269], ["Ga", 0.1667, 0.6667, 0.1695], ["Ga", 0.3333, 1.0, 0.1695], ["Ga", 0.1667, 0.1667, 0.1695], ["Ga", 0.3333, 0.5, 0.1695], ["Ga", 0.5, 0.8333, 0.1695], ["Ga", 0.5, 0.3333, 0.1695], ["Ga", 0.6667, 0.6667, 0.1695], ["Ga", 0.8333, 1.0, 0.1695], ["Ga", 0.6667, 0.1667, 0.1695], ["Ga", 0.8333, 0.5, 0.1695], ["Ga", 0.0, 0.8333, 0.1695], ["Ga", 1.0, 0.3333, 0.1695], ["N", 0.0, 0.5, 0.1834], ["N", 0.1667, 0.8333, 0.1834], ["N", 0.0, 0.0, 0.1834], ["N", 0.1667, 0.3333, 0.1834], ["N", 0.3333, 0.6667, 0.1834], ["N", 0.3333, 0.1667, 0.1834], ["N", 0.5, 0.5, 0.1834], ["N", 0.6667, 0.8333, 0.1834], ["N", 0.5, 0.0, 0.1834], ["N", 0.6667, 0.3333, 0.1834], ["N", 0.8333, 0.6667, 0.1834], ["N", 0.8333, 0.1667, 0.1834], ["Ga", 0.0, 0.5, 0.226], ["Ga", 0.1667, 0.8333, 0.226], ["Ga", 0.0, 0.0, 0.226], ["Ga", 0.1667, 0.3333, 0.226], ["Ga", 0.3333, 0.6667, 0.226], ["Ga", 0.3333, 0.1667, 0.226], ["Ga", 0.5, 0.5, 0.226], ["Ga", 0.6667, 0.8333, 0.226], ["Ga", 0.5, 0.0, 0.226], ["Ga", 0.6667, 0.3333, 0.226], ["Ga", 0.8333, 0.6667, 0.226], ["Ga", 0.8333, 0.1667, 0.226], ["N", 0.1667, 0.6667, 0.2399], ["N", 0.3333, 1.0, 0.2399], ["N", 0.1667, 0.1667, 0.2399], ["N", 0.3333, 0.5, 0.2399], ["N", 0.5, 0.8333, 0.2399], ["N", 0.5, 0.3333, 0.2399], ["N", 0.6667, 0.6667, 0.2399], ["N", 0.8333, 1.0, 0.2399], ["N", 0.6667, 0.1667, 0.2399], ["N", 0.8333, 0.5, 0.2399], ["N", 0.0, 0.8333, 0.2399], ["N", 1.0, 0.3333, 0.2399], ["H", 0.3333, 1.0, 0.2621], ["H", 0.1667, 0.1667, 0.2621], ["H", 0.3333, 0.5, 0.2621], ["H", 0.5, 0.8333, 0.2621], ["H", 0.6667, 0.6667, 0.2621], ["H", 0.6667, 0.1667, 0.2621], ["H", 0.8333, 0.5, 0.2621], ["H", 0.0, 0.8333, 0.2621], ["H", 1.0, 0.3333, 0.2621], ["Ga", 0.1148, 0.2171, 0.8354], ["O", 0.1562, 0.1157, 0.7008], ["O", 0.8769, 0.1813, 0.9579], ["O", 0.6601, 0.8089, 0.9593], ["Ga", 0.2543, 0.5635, 0.8373], ["Ga", 0.8137, 0.9676, 0.8731], ["Ga", 0.3417, 0.339, 0.9401], ["O", 0.1665, 0.2966, 0.7523], ["O", 0.8657, 0.558, 0.8641], ["Ga", 0.0101, 0.3236, 0.6658], ["O", 0.4596, 0.5178, 0.8044], ["O", 0.8834, 0.4242, 0.8038], ["O", 0.5172, 0.664, 0.6917], ["O", 0.6989, 0.974, 0.7013], ["O", 0.3886, 0.187, 0.7551], ["Ga", 0.5, 0.8231, 0.8697], ["O", 0.1404, 0.8773, 0.7013], ["Ga", 0.453, 0.5547, 0.7251], ["Ga", 0.8403, 0.9801, 0.6717], ["Ga", 0.7533, 0.6195, 0.8848], ["O", 0.1343, 0.887, 0.8641], ["O", 0.9719, 0.3026, 0.7043], ["O", 0.1047, 0.0165, 0.7564], ["O", 0.7021, 0.4378, 0.7513], ["O", 0.967, 0.1526, 0.8089], ["O", 0.247, 0.2285, 0.8043], ["O", 0.5777, 0.5033, 0.8633], ["O", 0.9864, 0.9815, 0.9613], ["O", 0.7061, 0.5543, 0.6977], ["Ca", 0.1551, 0.4971, 0.9336], ["O", 0.6586, 0.3566, 0.9612], ["O", 0.4912, 0.5121, 0.6482], ["O", 0.436, 0.3777, 0.7195], ["O", 0.4148, 0.6374, 0.8607], ["Ga", 0.4431, 0.1777, 0.8932], ["O", 0.8721, 0.1509, 0.6507], ["O", 0.6748, 0.8094, 0.8044], ["O", 0.011, 0.9907, 0.6513], ["O", 0.8506, 0.9869, 0.9125], ["Ga", 0.3064, 0.9777, 0.8434], ["Ga", 0.0689, 0.8316, 0.777], ["O", 0.9728, 0.8919, 0.8014], ["O", 0.2173, 0.8274, 0.7566], ["O", 0.9692, 0.3639, 0.9025], ["O", 0.2719, 0.4665, 0.7035], ["Ga", 0.7668, 0.6164, 0.7357], ["O", 0.4938, 0.8271, 0.9105], ["O", 0.5458, 0.0298, 0.9617], ["O", 0.3567, 0.8635, 0.8635], ["O", 0.4981, 0.4895, 0.9606], ["Ga", 0.7312, 0.8782, 0.7314], ["O", 0.7688, 0.6013, 0.813], ["O", 0.3475, 0.6616, 0.9595], ["O", 0.1043, 0.6584, 0.9087], ["Ga", 0.1819, 0.0037, 0.9432], ["O", 0.1666, 0.3077, 0.9563], ["O", 0.0728, 0.5268, 0.7469], ["O", 0.1355, 0.8317, 0.9597], ["O", 0.36, 0.5087, 0.9158], ["O", 0.5832, 0.1451, 0.9035], ["Ga", 0.3593, 0.8506, 0.7809], ["O", 0.6619, 0.6632, 0.9164], ["Ga", 0.5438, 0.3029, 0.7319], ["Ga", 0.3808, 0.1779, 0.7954], ["O", 0.8123, 0.7953, 0.8621], ["Ga", 0.6694, 0.5133, 0.9441], ["Ga", 0.5272, 0.1794, 0.6671], ["Ca", 0.7801, 0.2912, 0.9316], ["O", 0.3725, 0.568, 0.7588], ["Ca", 0.7132, 0.0323, 0.7996], ["O", 0.1636, 0.4495, 0.8035], ["O", 0.0085, 0.4829, 0.6481], ["O", 0.8643, 0.88, 0.7036], ["Ga", 0.7151, 0.3441, 0.785], ["Ga", 0.2167, 0.8206, 0.891], ["O", 0.0957, 0.5691, 0.8486], ["Ga", 0.8058, 0.7819, 0.8212], ["Ga", 0.0637, 0.5235, 0.7866], ["O", 0.3158, 0.6593, 0.649], ["O", 0.3192, 0.1697, 0.9604], ["O", 0.3355, 0.9918, 0.8039], ["Ga", 0.5811, 0.4801, 0.8239], ["O", 0.2524, 0.7115, 0.7005], ["O", 0.9803, 0.5916, 0.693], ["O", 0.8278, 0.6764, 0.9621], ["Ga", 0.3405, 0.517, 0.6667], ["Ga", 0.1726, 0.9949, 0.6694], ["O", 0.4258, 0.3243, 0.9061], ["O", 0.8373, 0.022, 0.7567], ["Ga", 0.259, 0.2171, 0.732], ["Ca", 0.4737, 0.8454, 0.6836], ["Ga", 0.1244, 0.4116, 0.7278], ["O", 0.3842, 0.1548, 0.8557], ["O", 0.9884, 0.522, 0.9593], ["Ga", 0.0469, 0.9629, 0.8868], ["O", 0.9609, 0.812, 0.9137], ["Ga", 0.1433, 0.6656, 0.6675], ["Ga", 0.8173, 0.515, 0.6726], ["O", 0.6665, 0.9616, 0.8549], ["O", 0.1663, 0.8263, 0.6477], ["Ga", 0.4919, 0.9832, 0.9257], ["O", 0.678, 0.18, 0.7707], ["O", 0.52, 0.0227, 0.6511], ["O", 0.5236, 0.87, 0.7666], ["O", 0.9535, 0.7357, 0.7434], ["Ga", 0.8169, 0.8273, 0.9374], ["O", 0.6979, 0.8287, 0.65], ["O", 0.3464, 0.142, 0.6525], ["O", 0.6507, 0.6911, 0.7433], ["Ga", 0.4019, 0.4664, 0.8791], ["Ga", 0.9901, 0.0538, 0.7801], ["Ga", 0.0359, 0.9368, 0.7202], ["O", 0.0649, 0.6888, 0.8004], ["Ga", 0.4969, 0.6821, 0.9361], ["Ga", 0.6539, 0.6507, 0.669], ["O", 0.5785, 0.2018, 0.7053], ["Ga", 0.9272, 0.5828, 0.8272], ["O", 0.179, 0.3577, 0.6493], ["O", 0.6848, 0.3436, 0.6517], ["Ga", 0.995, 0.1319, 0.9389], ["Ga", 0.2861, 0.4053, 0.7846], ["Ga", 0.9772, 0.6668, 0.9388], ["O", 0.2377, 0.3808, 0.8545], ["Ga", 0.9873, 0.5071, 0.882], ["Ca", 0.7602, 0.1694, 0.7276], ["O", 0.1363, 0.1026, 0.9156], ["O", 0.0048, 0.0686, 0.8613], ["O", 0.3123, 0.9809, 0.9148], ["O", 0.8014, 0.6404, 0.6476], ["O", 0.7988, 0.525, 0.9158], ["O", 0.3549, 0.721, 0.8084], ["Ga", 0.4995, 0.7019, 0.7877], ["O", 0.5597, 0.3168, 0.807], ["Ga", 0.115, 0.7095, 0.7242]]}, "structure_after_r2scan": {"lattice_angstrom": [[9.567, 5.524, 0.0], [-9.567, 5.524, 0.0], [0.0, 0.0, 45.971]], "sites_fractional": [["Ga", 0.0032, 0.4964, 0.608], ["Ga", 0.1678, 0.832, 0.6085], ["Ga", 0.0022, 0.9979, 0.6113], ["Ga", 0.17, 0.3334, 0.6096], ["Ga", 0.3332, 0.6663, 0.6091], ["Ga", 0.3367, 0.1639, 0.6116], ["Ga", 0.5002, 0.499, 0.6087], ["Ga", 0.6705, 0.8309, 0.6099], ["Ga", 0.5028, 0.002, 0.6116], ["Ga", 0.6747, 0.3377, 0.6108], ["Ga", 0.834, 0.6668, 0.6087], ["Ga", 0.8359, 0.1612, 0.6106], ["N", 0.1674, 0.6651, 0.5951], ["N", 0.3367, 0.9998, 0.5961], ["N", 0.171, 0.1658, 0.5975], ["N", 0.3341, 0.4999, 0.5953], ["N", 0.5036, 0.8349, 0.5975], ["N", 0.5031, 0.3312, 0.5974], ["N", 0.6664, 0.6649, 0.5951], ["N", 0.8362, 0.9974, 0.5963], ["N", 0.672, 0.1684, 0.5974], ["N", 0.8377, 0.5006, 0.5959], ["N", 0.0007, 0.833, 0.5958], ["N", 0.0005, 0.3278, 0.5958], ["Ga", 0.1668, 0.6667, 0.5532], ["Ga", 0.3343, 0.0004, 0.5539], ["Ga", 0.1674, 0.1663, 0.5544], ["Ga", 0.3332, 0.5, 0.5534], ["Ga", 0.5007, 0.8341, 0.5544], ["Ga", 0.5002, 0.3325, 0.5543], ["Ga", 0.6665, 0.6668, 0.5533], ["Ga", 0.834, 0.9998, 0.5539], ["Ga", 0.6675, 0.1669, 0.5545], ["Ga", 0.8335, 0.5, 0.5536], ["Ga", 0.9999, 0.8336, 0.5537], ["Ga", 0.9998, 0.3321, 0.5536], ["N", 0.0, 0.5, 0.5399], ["N", 0.1667, 0.8333, 0.5399], ["N", 0.0, 0.0, 0.5399], ["N", 0.1667, 0.3333, 0.5399], ["N", 0.3333, 0.6667, 0.5399], ["N", 0.3333, 0.1667, 0.5399], ["N", 0.5, 0.5, 0.5399], ["N", 0.6667, 0.8333, 0.5399], ["N", 0.5, 0.0, 0.5399], ["N", 0.6667, 0.3333, 0.5399], ["N", 0.8333, 0.6667, 0.5399], ["N", 0.8333, 0.1667, 0.5399], ["Ga", 0.0, 0.5, 0.4973], ["Ga", 0.1667, 0.8333, 0.4973], ["Ga", 0.0, 0.0, 0.4973], ["Ga", 0.1667, 0.3333, 0.4973], ["Ga", 0.3333, 0.6667, 0.4973], ["Ga", 0.3333, 0.1667, 0.4973], ["Ga", 0.5, 0.5, 0.4973], ["Ga", 0.6667, 0.8333, 0.4973], ["Ga", 0.5, 0.0, 0.4973], ["Ga", 0.6667, 0.3333, 0.4973], ["Ga", 0.8333, 0.6667, 0.4973], ["Ga", 0.8333, 0.1667, 0.4973], ["N", 0.1667, 0.6667, 0.4834], ["N", 0.3333, 1.0, 0.4834], ["N", 0.1667, 0.1667, 0.4834], ["N", 0.3333, 0.5, 0.4834], ["N", 0.5, 0.8333, 0.4834], ["N", 0.5, 0.3333, 0.4834], ["N", 0.6667, 0.6667, 0.4834], ["N", 0.8333, 1.0, 0.4834], ["N", 0.6667, 0.1667, 0.4834], ["N", 0.8333, 0.5, 0.4834], ["N", 0.0, 0.8333, 0.4834], ["N", 1.0, 0.3333, 0.4834], ["Ga", 0.1667, 0.6667, 0.4408], ["Ga", 0.3333, 1.0, 0.4408], ["Ga", 0.1667, 0.1667, 0.4408], ["Ga", 0.3333, 0.5, 0.4408], ["Ga", 0.5, 0.8333, 0.4408], ["Ga", 0.5, 0.3333, 0.4408], ["Ga", 0.6667, 0.6667, 0.4408], ["Ga", 0.8333, 1.0, 0.4408], ["Ga", 0.6667, 0.1667, 0.4408], ["Ga", 0.8333, 0.5, 0.4408], ["Ga", 0.0, 0.8333, 0.4408], ["Ga", 1.0, 0.3333, 0.4408], ["N", 0.0, 0.5, 0.4269], ["N", 0.1667, 0.8333, 0.4269], ["N", 0.0, 0.0, 0.4269], ["N", 0.1667, 0.3333, 0.4269], ["N", 0.3333, 0.6667, 0.4269], ["N", 0.3333, 0.1667, 0.4269], ["N", 0.5, 0.5, 0.4269], ["N", 0.6667, 0.8333, 0.4269], ["N", 0.5, 0.0, 0.4269], ["N", 0.6667, 0.3333, 0.4269], ["N", 0.8333, 0.6667, 0.4269], ["N", 0.8333, 0.1667, 0.4269], ["Ga", 0.0, 0.5, 0.3843], ["Ga", 0.1667, 0.8333, 0.3843], ["Ga", 0.0, 0.0, 0.3843], ["Ga", 0.1667, 0.3333, 0.3843], ["Ga", 0.3333, 0.6667, 0.3843], ["Ga", 0.3333, 0.1667, 0.3843], ["Ga", 0.5, 0.5, 0.3843], ["Ga", 0.6667, 0.8333, 0.3843], ["Ga", 0.5, 0.0, 0.3843], ["Ga", 0.6667, 0.3333, 0.3843], ["Ga", 0.8333, 0.6667, 0.3843], ["Ga", 0.8333, 0.1667, 0.3843], ["N", 0.1667, 0.6667, 0.3704], ["N", 0.3333, 1.0, 0.3704], ["N", 0.1667, 0.1667, 0.3704], ["N", 0.3333, 0.5, 0.3704], ["N", 0.5, 0.8333, 0.3704], ["N", 0.5, 0.3333, 0.3704], ["N", 0.6667, 0.6667, 0.3704], ["N", 0.8333, 1.0, 0.3704], ["N", 0.6667, 0.1667, 0.3704], ["N", 0.8333, 0.5, 0.3704], ["N", 0.0, 0.8333, 0.3704], ["N", 1.0, 0.3333, 0.3704], ["H", 0.3333, 1.0, 0.3482], ["H", 0.1667, 0.1667, 0.3482], ["H", 0.3333, 0.5, 0.3482], ["H", 0.5, 0.8333, 0.3482], ["H", 0.6667, 0.6667, 0.3482], ["H", 0.6667, 0.1667, 0.3482], ["H", 0.8333, 0.5, 0.3482], ["H", 0.0, 0.8333, 0.3482], ["H", 1.0, 0.3333, 0.3482], ["Ga", 0.9954, 0.5048, 0.9992], ["Ga", 0.1634, 0.8329, 0.0002], ["Ga", 0.9944, 0.9974, 0.0023], ["Ga", 0.163, 0.3311, 0.9991], ["Ga", 0.3342, 0.6691, 0.9992], ["Ga", 0.3317, 0.1678, 0.0006], ["Ga", 0.4965, 0.4983, 0.0018], ["Ga", 0.6614, 0.8325, 0.9996], ["Ga", 0.5025, 0.0035, 0.9996], ["Ga", 0.6632, 0.3356, 0.0004], ["Ga", 0.8309, 0.669, 0.003], ["Ga", 0.8348, 0.1682, 0.9978], ["N", 0.1667, 0.6684, 0.0134], ["N", 0.3321, 0.0003, 0.0132], ["N", 0.1624, 0.1661, 0.0142], ["N", 0.3288, 0.4978, 0.0135], ["N", 0.4986, 0.8351, 0.014], ["N", 0.4956, 0.3319, 0.015], ["N", 0.662, 0.6665, 0.0147], ["N", 0.8281, 0.9997, 0.0137], ["N", 0.6709, 0.1716, 0.0134], ["N", 0.8307, 0.5021, 0.015], ["N", 0.9985, 0.834, 0.0154], ["N", 0.0003, 0.3377, 0.0127], ["Ga", 0.1668, 0.6667, 0.0559], ["Ga", 0.3335, 0.9999, 0.056], ["Ga", 0.1665, 0.1673, 0.0565], ["Ga", 0.3321, 0.4995, 0.0561], ["Ga", 0.4998, 0.8336, 0.0562], ["Ga", 0.4997, 0.333, 0.0569], ["Ga", 0.6659, 0.6669, 0.0568], ["Ga", 0.8318, 0.0002, 0.0562], ["Ga", 0.668, 0.1675, 0.0558], ["Ga", 0.8332, 0.4998, 0.0568], ["Ga", 0.0003, 0.8335, 0.0573], ["Ga", 0.0, 0.334, 0.0555], ["N", 0.0, 0.5, 0.0704], ["N", 0.1667, 0.8333, 0.0704], ["N", 0.0, 0.0, 0.0704], ["N", 0.1667, 0.3333, 0.0704], ["N", 0.3333, 0.6667, 0.0704], ["N", 0.3333, 0.1667, 0.0704], ["N", 0.5, 0.5, 0.0704], ["N", 0.6667, 0.8333, 0.0704], ["N", 0.5, 0.0, 0.0704], ["N", 0.6667, 0.3333, 0.0704], ["N", 0.8333, 0.6667, 0.0704], ["N", 0.8333, 0.1667, 0.0704], ["Ga", 0.0, 0.5, 0.113], ["Ga", 0.1667, 0.8333, 0.113], ["Ga", 0.0, 0.0, 0.113], ["Ga", 0.1667, 0.3333, 0.113], ["Ga", 0.3333, 0.6667, 0.113], ["Ga", 0.3333, 0.1667, 0.113], ["Ga", 0.5, 0.5, 0.113], ["Ga", 0.6667, 0.8333, 0.113], ["Ga", 0.5, 0.0, 0.113], ["Ga", 0.6667, 0.3333, 0.113], ["Ga", 0.8333, 0.6667, 0.113], ["Ga", 0.8333, 0.1667, 0.113], ["N", 0.1667, 0.6667, 0.1269], ["N", 0.3333, 1.0, 0.1269], ["N", 0.1667, 0.1667, 0.1269], ["N", 0.3333, 0.5, 0.1269], ["N", 0.5, 0.8333, 0.1269], ["N", 0.5, 0.3333, 0.1269], ["N", 0.6667, 0.6667, 0.1269], ["N", 0.8333, 1.0, 0.1269], ["N", 0.6667, 0.1667, 0.1269], ["N", 0.8333, 0.5, 0.1269], ["N", 0.0, 0.8333, 0.1269], ["N", 1.0, 0.3333, 0.1269], ["Ga", 0.1667, 0.6667, 0.1695], ["Ga", 0.3333, 1.0, 0.1695], ["Ga", 0.1667, 0.1667, 0.1695], ["Ga", 0.3333, 0.5, 0.1695], ["Ga", 0.5, 0.8333, 0.1695], ["Ga", 0.5, 0.3333, 0.1695], ["Ga", 0.6667, 0.6667, 0.1695], ["Ga", 0.8333, 1.0, 0.1695], ["Ga", 0.6667, 0.1667, 0.1695], ["Ga", 0.8333, 0.5, 0.1695], ["Ga", 0.0, 0.8333, 0.1695], ["Ga", 1.0, 0.3333, 0.1695], ["N", 0.0, 0.5, 0.1834], ["N", 0.1667, 0.8333, 0.1834], ["N", 0.0, 0.0, 0.1834], ["N", 0.1667, 0.3333, 0.1834], ["N", 0.3333, 0.6667, 0.1834], ["N", 0.3333, 0.1667, 0.1834], ["N", 0.5, 0.5, 0.1834], ["N", 0.6667, 0.8333, 0.1834], ["N", 0.5, 0.0, 0.1834], ["N", 0.6667, 0.3333, 0.1834], ["N", 0.8333, 0.6667, 0.1834], ["N", 0.8333, 0.1667, 0.1834], ["Ga", 0.0, 0.5, 0.226], ["Ga", 0.1667, 0.8333, 0.226], ["Ga", 0.0, 0.0, 0.226], ["Ga", 0.1667, 0.3333, 0.226], ["Ga", 0.3333, 0.6667, 0.226], ["Ga", 0.3333, 0.1667, 0.226], ["Ga", 0.5, 0.5, 0.226], ["Ga", 0.6667, 0.8333, 0.226], ["Ga", 0.5, 0.0, 0.226], ["Ga", 0.6667, 0.3333, 0.226], ["Ga", 0.8333, 0.6667, 0.226], ["Ga", 0.8333, 0.1667, 0.226], ["N", 0.1667, 0.6667, 0.2399], ["N", 0.3333, 1.0, 0.2399], ["N", 0.1667, 0.1667, 0.2399], ["N", 0.3333, 0.5, 0.2399], ["N", 0.5, 0.8333, 0.2399], ["N", 0.5, 0.3333, 0.2399], ["N", 0.6667, 0.6667, 0.2399], ["N", 0.8333, 1.0, 0.2399], ["N", 0.6667, 0.1667, 0.2399], ["N", 0.8333, 0.5, 0.2399], ["N", 0.0, 0.8333, 0.2399], ["N", 1.0, 0.3333, 0.2399], ["H", 0.3333, 1.0, 0.2621], ["H", 0.1667, 0.1667, 0.2621], ["H", 0.3333, 0.5, 0.2621], ["H", 0.5, 0.8333, 0.2621], ["H", 0.6667, 0.6667, 0.2621], ["H", 0.6667, 0.1667, 0.2621], ["H", 0.8333, 0.5, 0.2621], ["H", 0.0, 0.8333, 0.2621], ["H", 1.0, 0.3333, 0.2621], ["Ga", 0.1061, 0.2223, 0.8354], ["O", 0.1533, 0.1208, 0.7011], ["O", 0.8719, 0.1834, 0.9582], ["O", 0.6569, 0.8114, 0.9595], ["Ga", 0.2456, 0.5677, 0.8377], ["Ga", 0.8049, 0.9693, 0.8734], ["Ga", 0.3359, 0.3406, 0.9401], ["O", 0.161, 0.3033, 0.7525], ["O", 0.8569, 0.5612, 0.864], ["Ga", 0.0076, 0.3246, 0.6661], ["O", 0.4507, 0.5231, 0.8051], ["O", 0.8763, 0.4291, 0.8037], ["O", 0.514, 0.6668, 0.6918], ["O", 0.6945, 0.9767, 0.7013], ["O", 0.3817, 0.1929, 0.7556], ["Ga", 0.4901, 0.8268, 0.87], ["O", 0.1368, 0.8823, 0.7018], ["Ga", 0.4486, 0.5605, 0.7255], ["Ga", 0.836, 0.982, 0.6717], ["Ga", 0.7425, 0.619, 0.8846], ["O", 0.1258, 0.8946, 0.864], ["O", 0.9664, 0.3054, 0.7045], ["O", 0.0977, 0.0211, 0.7569], ["O", 0.6944, 0.4413, 0.7515], ["O", 0.9587, 0.1571, 0.809], ["O", 0.2392, 0.2339, 0.8046], ["O", 0.5682, 0.5057, 0.8634], ["O", 0.9832, 0.986, 0.9617], ["O", 0.7022, 0.5564, 0.6979], ["Ca", 0.1512, 0.5013, 0.9334], ["O", 0.6588, 0.3617, 0.9616], ["O", 0.4885, 0.5138, 0.6485], ["O", 0.4301, 0.3833, 0.7198], ["O", 0.4052, 0.6412, 0.8612], ["Ga", 0.4335, 0.1795, 0.893], ["O", 0.8695, 0.1523, 0.651], ["O", 0.6665, 0.8137, 0.8053], ["O", 0.0084, 0.9927, 0.6515], ["O", 0.8472, 0.9891, 0.9127], ["Ga", 0.2973, 0.9811, 0.8434], ["Ga", 0.0616, 0.8364, 0.7773], ["O", 0.9647, 0.8959, 0.8019], ["O", 0.2103, 0.8319, 0.7569], ["O", 0.9616, 0.3676, 0.9028], ["O", 0.2665, 0.4731, 0.7038], ["Ga", 0.7616, 0.6195, 0.7357], ["O", 0.4881, 0.8318, 0.9108], ["O", 0.5395, 0.0332, 0.9615], ["O", 0.3469, 0.8672, 0.8638], ["O", 0.4939, 0.4886, 0.9608], ["Ga", 0.7289, 0.8818, 0.7312], ["O", 0.7607, 0.6055, 0.8132], ["O", 0.3447, 0.6638, 0.9599], ["O", 0.0977, 0.6616, 0.9086], ["Ga", 0.1707, 0.0044, 0.9431], ["O", 0.1629, 0.3123, 0.9568], ["O", 0.0678, 0.5327, 0.7471], ["O", 0.1327, 0.8349, 0.9603], ["O", 0.3561, 0.5136, 0.916], ["O", 0.5743, 0.1482, 0.9035], ["Ga", 0.3517, 0.8563, 0.7815], ["O", 0.6593, 0.6677, 0.9166], ["Ga", 0.5365, 0.3065, 0.7319], ["Ga", 0.3731, 0.1834, 0.7959], ["O", 0.8039, 0.7974, 0.8627], ["Ga", 0.6659, 0.5161, 0.9442], ["Ga", 0.5242, 0.1811, 0.6674], ["Ca", 0.7715, 0.2891, 0.9315], ["O", 0.3687, 0.575, 0.7591], ["Ca", 0.7057, 0.0371, 0.8002], ["O", 0.1558, 0.4544, 0.8037], ["O", 0.0076, 0.4841, 0.6485], ["O", 0.8618, 0.8847, 0.7037], ["Ga", 0.7076, 0.3481, 0.7851], ["Ga", 0.2048, 0.8249, 0.8909], ["O", 0.0869, 0.5727, 0.8491], ["Ga", 0.7978, 0.7856, 0.8216], ["Ga", 0.0571, 0.5295, 0.7867], ["O", 0.3131, 0.6608, 0.6493], ["O", 0.312, 0.1699, 0.9605], ["O", 0.3267, 0.9967, 0.8039], ["Ga", 0.5733, 0.4848, 0.8239], ["O", 0.2491, 0.7176, 0.7009], ["O", 0.9769, 0.5953, 0.6932], ["O", 0.8248, 0.6793, 0.9622], ["Ga", 0.3376, 0.5184, 0.667], ["Ga", 0.169, 0.998, 0.6698], ["O", 0.4184, 0.3267, 0.9059], ["O", 0.8296, 0.024, 0.7571], ["Ga", 0.2533, 0.2237, 0.7324], ["Ca", 0.4696, 0.8474, 0.6838], ["Ga", 0.1184, 0.4174, 0.7279], ["O", 0.3773, 0.159, 0.8553], ["O", 0.9864, 0.5264, 0.9597], ["Ga", 0.0417, 0.9728, 0.8872], ["O", 0.9679, 0.825, 0.9152], ["Ga", 0.1403, 0.6673, 0.6679], ["Ga", 0.8137, 0.5172, 0.6729], ["O", 0.658, 0.9651, 0.8557], ["O", 0.1634, 0.8278, 0.6482], ["Ga", 0.4815, 0.9862, 0.9257], ["O", 0.672, 0.1845, 0.7709], ["O", 0.5183, 0.0249, 0.6514], ["O", 0.5167, 0.8768, 0.7677], ["O", 0.9473, 0.7396, 0.7437], ["Ga", 0.8136, 0.8304, 0.9377], ["O", 0.6955, 0.8297, 0.6502], ["O", 0.3435, 0.1426, 0.6528], ["O", 0.6468, 0.6954, 0.7433], ["Ga", 0.3929, 0.4697, 0.8792], ["Ga", 0.9816, 0.0565, 0.7806], ["Ga", 0.033, 0.9432, 0.7205], ["O", 0.0569, 0.6937, 0.8006], ["Ga", 0.4932, 0.6876, 0.936], ["Ga", 0.6504, 0.652, 0.6691], ["O", 0.571, 0.2033, 0.7057], ["Ga", 0.9192, 0.5865, 0.8273], ["O", 0.1765, 0.3584, 0.6497], ["O", 0.6821, 0.3449, 0.6521], ["Ga", 0.9905, 0.136, 0.9393], ["Ga", 0.2792, 0.4115, 0.7848], ["Ga", 0.9751, 0.6709, 0.9392], ["O", 0.228, 0.3842, 0.855], ["Ga", 0.9775, 0.51, 0.8823], ["Ca", 0.7527, 0.1709, 0.7279], ["O", 0.1319, 0.1123, 0.9158], ["O", 0.9955, 0.0741, 0.8614], ["O", 0.3034, 0.9852, 0.9146], ["O", 0.7983, 0.6413, 0.6478], ["O", 0.7951, 0.53, 0.9156], ["O", 0.3463, 0.7261, 0.8089], ["Ga", 0.4916, 0.7079, 0.7884], ["O", 0.5529, 0.3215, 0.8072], ["Ga", 0.1106, 0.7151, 0.7244]]}, "definitions": "The barrier for holes is the channel's valence edge less the insulator's, and that for electrons is the insulator's conduction edge less the channel's. By our own rule, the glass's valence edge passes over one filled level for every 20 anions, which in oxides usually puts it 0.2 to 0.7 eV under the highest, and with nitrogen can put it further. Its conduction edge passes over up to as many empty levels that are spread over fewer than ten atoms.", "run_times": ["r²SCAN and HSE06 on the channel's crystal (4 atoms): 11 s on 16 vCPUs (Intel Xeon).", "melt, quench and vibrations of the glass with PET-MAD, 6 runs (120 atoms): 2,187 to 2,687 s each on 4 vCPUs (AMD EPYC).", "r²SCAN relaxation of the glass in the DFT code, 6 runs (120 atoms): 238 to 759 s each on 16 vCPUs (AMD EPYC, Intel Xeon).", "levels of the glass in the DFT code, once with HSE06 and twice with dielectric-dependent PBE0, 6 runs (120 atoms): 521 to 837 s each on 16 vCPUs (AMD EPYC, Intel Xeon).", "melt and quench of the insulator on the channel with PET-MAD, 10 runs (302 atoms): 956 to 1,864 s each on 16 vCPUs (AMD EPYC, Intel Xeon).", "r²SCAN relaxation of the stack in the DFT code, 10 runs (392 atoms): 348 to 717 s each on 16 vCPUs (AMD EPYC, Intel Xeon)."]}